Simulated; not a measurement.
{"material": "amorphous Hf₇₂Al₂₈ oxide", "nominal_atomic_percent": {"Al": 9.79, "Hf": 25.17, "O": 65.03}, "how_its_cells_were_made": "The learned potential PET-MAD-S 1.6 cooled 6 melts of about 102 atoms (starting temperature 4100 to 4500 K) at 89 to 98 K/ps, with its pressure corrected to DFT's, to 45% of their starting temperature, and then to 300 K in a few ps. VASP, in r²SCAN+rVV10 without spin, then relaxed each glass's atoms and volume at 0 K. Springs kept the hot anions from pairing. So fast a quench leaves more disorder than a real glass has, and the composition may really crystallise or unmix.", "cell": "Number 3 of 6. One cell's values scatter about the glass's.", "atoms_in_the_cell": {"Al": 10, "Hf": 26, "O": 67}, "structure": {"method": "A learned potential's quench, last relaxed in r²SCAN+rVV10 by our DFT code.", "cubic_cell_side_angstrom": 10.653, "positions_angstrom": {"Al": [[7.82, 0.77, 7.37], [4.56, 8.68, 0.57], [2.32, 4.22, 2.07], [10.12, 5.46, 5.51], [2.57, 4.97, 7.91], [2.8, 8.86, 3.15], [0.05, 7.09, 2.39], [1.14, 0.52, 4.7], [3.39, 3.27, 10.14], [9.77, 3.21, 2.51]], "Hf": [[8.04, 5.44, 3.48], [3.52, 9.51, 6.34], [3.18, 0.29, 9.62], [3.3, 2.49, 6.64], [0.57, 9.0, 0.07], [8.77, 4.33, 8.27], [0.36, 1.81, 10.58], [5.86, 4.34, 5.81], [0.41, 5.17, 0.01], [6.44, 0.28, 1.24], [2.57, 6.27, 5.08], [8.08, 7.61, 1.02], [10.36, 8.5, 4.94], [7.72, 9.51, 9.24], [6.21, 2.58, 9.05], [3.86, 1.61, 3.65], [3.04, 7.63, 8.86], [9.52, 0.14, 2.26], [0.39, 10.46, 7.53], [5.39, 7.09, 3.77], [6.63, 10.35, 4.67], [10.44, 7.16, 8.07], [5.86, 6.01, 9.22], [7.47, 7.79, 6.4], [6.51, 4.14, 1.09], [9.19, 2.58, 5.43]], "O": [[10.44, 3.47, 9.57], [9.82, 4.29, 4.14], [7.25, 7.39, 2.76], [0.57, 3.81, 1.66], [5.19, 3.03, 7.31], [7.22, 9.72, 7.13], [2.17, 5.43, 3.32], [5.87, 8.5, 5.22], [8.32, 10.43, 0.42], [6.99, 7.61, 8.48], [0.59, 0.0, 1.17], [4.58, 2.96, 4.97], [1.14, 8.58, 8.65], [4.38, 1.84, 9.47], [9.83, 1.84, 3.64], [4.61, 10.46, 0.45], [0.95, 7.05, 0.75], [10.05, 4.04, 6.64], [4.54, 5.76, 5.03], [2.53, 4.52, 6.23], [7.65, 10.38, 2.89], [3.51, 2.98, 2.29], [3.0, 7.57, 6.86], [5.47, 0.56, 3.07], [7.5, 3.75, 4.89], [3.53, 8.1, 4.56], [9.53, 1.93, 1.23], [4.06, 5.82, 8.26], [2.24, 1.88, 4.97], [1.43, 6.01, 8.78], [8.38, 8.85, 4.94], [2.63, 0.67, 7.47], [8.03, 2.55, 7.56], [4.27, 8.22, 2.25], [9.92, 8.78, 6.93], [10.54, 10.18, 3.92], [1.27, 7.96, 3.4], [5.04, 4.18, 10.18], [3.99, 9.4, 8.34], [2.45, 4.64, 0.31], [7.77, 1.05, 5.58], [9.75, 6.72, 4.05], [4.72, 0.25, 5.52], [9.59, 5.86, 9.36], [2.31, 1.94, 0.11], [6.94, 6.06, 0.32], [2.64, 3.36, 8.48], [8.15, 3.86, 2.2], [9.8, 8.59, 1.79], [9.23, 0.2, 8.34], [6.33, 2.15, 0.7], [1.49, 9.7, 5.81], [2.68, 9.01, 10.63], [9.0, 6.32, 6.77], [0.98, 0.24, 9.43], [6.96, 6.22, 5.09], [6.76, 0.68, 8.92], [4.55, 7.29, 10.17], [9.42, 8.37, 9.73], [9.45, 6.02, 1.59], [2.55, 10.58, 3.45], [7.61, 3.84, 9.88], [6.48, 8.84, 0.33], [10.62, 1.17, 6.11], [6.79, 5.0, 7.65], [0.72, 6.63, 6.03], [6.0, 5.21, 2.78]]}}, "density": {"method": "The volume that VASP's r²SCAN+rVV10 gave after the learned potential's quench.", "known_error": "It was 4% from the measured density (root mean square) in 45 oxide glasses and dense films.", "g_per_cm3": 8.22}, "thermal_conductivity": {"method": "Calculated by the harmonic theory of Allen and Feldman, in r²SCAN+rVV10 without spin, by our plane-wave PAW DFT code. That relaxed the cell's atoms again at its volume, to 0.003 eV/Å, and found its force constants by perturbation theory, at 500 eV and Γ. They were interpolated to 4×4×4 wavevectors, with the long-ranged forces of the Born charges. A mode's diffusivity sums its couplings to the others by the heat flux, and we gave that sum's delta function a Gaussian's standard deviation of 1.2 meV, which is four spacings of the lower half of the modes. The modes have Bose–Einstein statistics, and the structure is frozen at every temperature. Anharmonicity, the long free paths of sound waves, any electrons' heat and a film's interfaces are left out.", "known_error": "It usually reads low, and it failed its check on films. For about 55 bulk oxide glasses at room temperature, it gave a median 0.8 of the measured value, and 0.65 to 1.1 for eight in ten. About a quarter of those were measured as diffusivities, which we multiplied by our own heat capacities. For 19 oxide and nitride films the median was 0.8 too, but that range was 0.5 to 1.6, and it predicted the changes between one laboratory's films no better than assuming none. In–Zn and In–Ga–Zn oxides read 0.45 to 0.75, and no oxide of Hf or Zr could be checked. Other temperatures are nearly unchecked, and the cold values can be much lower still, as Si₃N₄'s was at 100 K.", "cautions": ["Some of these results are doubtful; see the notes after them."], "at_300_k_w_per_m_k": 0.863, "along_x_y_and_z_at_300_k_w_per_m_k": [0.787, 0.903, 0.9], "by_temperature_w_per_m_k": {"100 K": 0.383, "150 K": 0.552, "200 K": 0.687, "250 K": 0.789, "300 K": 0.863, "400 K": 0.959, "500 K": 1.01, "600 K": 1.05}, "notes_on_the_results": {"cautions": ["In this cell, some interpolated modes away from Γ are imaginary, and are left out."]}}, "dielectric_response": {"method": "Perturbation theory in r²SCAN+rVV10 by our DFT code, on a shifted 2×2×2 mesh, with the ions' part from the harmonic modes at Γ. One soft mode can dominate that part in a cell.", "known_error": "These weren't themselves checked against measurements. In 356 oxide cells both constants were a median 2% above those of a method in VASP, whose static constant erred by about 25% against measured oxides. That one was 1.6 to 1.8 times too high for five of nine films with much La or Zr, and only 0.4 to 0.6 of the four highest measured constants, those of Nb₂O₅, SrTa₂O₆, LaLuO₃ and a bismuth borate.", "electronic_dielectric_constant": 4.07, "static_dielectric_constant": 19.6, "mean_born_charges_e": {"Al": 2.98, "Hf": 4.9, "O": -2.35}}, "run_times": ["r²SCAN+rVV10 relaxation, perturbation theory with a field and Allen–Feldman sums in our DFT code (103 atoms): 776 s on 16 vCPUs (AMD EPYC)."]}